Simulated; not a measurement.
{"formula": "Nb12InAl3", "space_group": "Pmmm", "property": "Bader charges", "method": {"name": "r²SCAN, with Bader's analysis of the density", "program": "our DFT code", "known_error": "In our tests on over 100 crystals, our DFT code's and VASP's mean charges of an element differed by 0.01 e in the median, and by about 0.3 e at most, in perchlorates, where our DFT code's match a calculation with all the electrons."}, "notes": ["Sites are numbered by element in the order of the structure's list, and are given only where an element's atoms differ by 0.05 e or more.", "A Bader charge is not an oxidation state: in a salt it's usually smaller, and in an alloy it also counts how the atoms share the space.", "Our own script averages the atoms' charges, and gives any maximum of the density on a bond between two like atoms of a non-metal or metalloid to those atoms.", "Electrons between the atoms, as in an electride, count as an atom's unless the density has a maximum there."], "values": {"mean_charges_e": {"Nb": 0.11, "In": -0.86, "Al": -0.16}, "charges_of_unlike_sites_e": {"Nb1": 0.12, "Nb2": 0.08, "Nb3": 0.17, "Nb4": 0.05, "Nb5": 0.13, "Al1": -0.22, "Al2": -0.13}, "mean_basin_volumes_Å3": {"Nb": 18.1, "In": 20.9, "Al": 15.2}}, "structure": {"cell": {"a": 5.202, "b": 5.243, "c": 10.408}, "sites": [["Nb", "2i", 0.239, 0, 0], ["Nb", "2j", 0.2588, 0, 0.5], ["Nb", "2r", 0, 0.5, 0.1321], ["Nb", "2r", 0, 0.5, 0.3739], ["Nb", "4v", 0.5, 0.2451, 0.2575], ["In", "1f", 0.5, 0.5, 0], ["Al", "1h", 0.5, 0.5, 0.5], ["Al", "2q", 0, 0, 0.2499]], "relaxed_in": "r²SCAN", "starting_structure": "a calculated one from the Materials Project"}, "ground_state": {"method": "r²SCAN", "program": "our DFT code", "energy_above_hull_meV_per_atom": 34, "magnetic_order": "none"}, "run_times": {"this_property": ["Our DFT code, r²SCAN single point with Bader charges (16 atoms, 320 k-points): 20 s on 16 vCPUs (Intel Xeon)."]}}